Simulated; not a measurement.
{"title": "Diffusion of Li through RhAl, by Rh vacancies", "series": ["Guests in RhAl, on the Rh site", "Li in intermetallic compounds, on a host atom's site"], "method": "Plane-wave PAW DFT in our DFT code, in a neutral periodic cell of the ideal crystal, of fixed size, at 0 K, with no zero-point energy or spin–orbit coupling. The learned potential PET-OMat-S 1.0 proposed starting structures, and gives none of the values. r²SCAN relaxed them with quicker settings: a 2×2×2 k-mesh, a smearing of 0.2 eV, coarser grids, larger cores for a host's late metals, and plane waves that fade out around 390 eV. r²SCAN's energies are single points at those structures, on a 8×8×8 mesh (interpolated from a coarser one) with that cutoff at 450 eV and a search for lower electronic and magnetic states, and are extrapolated from a smearing of 0.1 eV to none. PBEsol, RPBE and optB86b-vdW gave single points on the coarse mesh, with spin only where r²SCAN has moments and with those structures stretched to each one's own lattice, and take r²SCAN's correction for the mesh.", "search": "The potential found 6 forms and tried 28 paths between them. r²SCAN then made 7 relaxations, screened the saddles that could matter by single points, and made 4 climbing-image elastic bands, from bent starts. No saddle's vibrations were calculated. The search allows one vacancy, within 5.4 Å of the guest, and at most one host atom on a wrong site, so it leaves out clusters of vacancies. This is diffusion through the perfect lattice, while in a real film grain boundaries are often much faster.", "definitions": "The migration barrier is the highest saddle of the lowest path found on which the guest can travel without end, over the defect's lowest form. The pair has to travel as a whole, so the vacancy must also get round the guest, or leave it and come back. A binding energy is positive where the two attract. The activation energies are the highest saddle over the lone guest on its site, with and without the cost of making the vacancy, and hold at low temperature while few guests are paired. But where a vacancy costs less than the binding energy, most guests on these sites are paired in equilibrium, so the one with equilibrium vacancies counts from the pair, and equals the migration barrier. Clusters aren't allowed for. A guest that prefers another sort of site has to pay that difference too. A removed host atom goes to a reservoir at either of two limits. Each is where the host meets that pure element (face-centred cubic Rh; face-centred cubic Al) or, if that comes first, where the other element's vacancies cost nothing. Each method has its own limits, which are named as in r²SCAN. These are outer bounds, which ignore antisites, the host's other compounds and any that the guest would form. A relaxation volume is by how much the defect would swell a free crystal, and directions are on the conventional cell's three axes.", "known_errors": "Against measurements, the main method's activation energies with equilibrium vacancies, taken at a pure element's chemical potential or midway between the two and not at these records' narrower limits, were 51% off on average (2.25 eV, and at worst 101% too high, for Mo in MoSi₂) for 10 cases in TiC, ZrC, NbC, NiAl, MoSi₂, TiSi₂, CoSi₂ and TiN, and 9 were too high. That misses our mark for the values. The other functionals erred alike. The cell's size and the search's limits explain a part. The rest, which wasn't tested, is probably that real samples are off stoichiometry, and diffuse by clusters of defects or along boundaries. So diffusion in a real film may be many decades faster. The barrier wasn't checked apart from the other terms. In tests, a final mesh 1.6 times as dense moved 9 barriers by 0.01 eV on average (0.4% of their size, and 0.03 eV at most), and 21 vacancies' formation energies by 0.03 eV on average (1.4% of their size, and 0.13 eV at most). Cells of twice the size moved 14 barriers by 0.09 eV on average (3.0% of their size, and 0.39 eV at most), and 12 vacancies' formation energies by 0.07 eV on average (2.3% of their size, and 0.29 eV at most). VASP in our DFT code's place moved 7 barriers by 0.01 eV on average (0.3% of their size, and 0.02 eV at most), and 4 vacancies' formation energies by 0.01 eV on average (0.3% of their size, and 0.02 eV at most). The search can miss a lower path or form. Of 53 routes that a test searched again, twice as hard and with other potentials, 4 ended with a saddle or a resting form over 0.1 eV lower, and 2 with one that much higher, by up to 23% of the barrier. Binding energies are less sure in proportion. The denser mesh moved 7 of them by 0.03 eV on average (9% of their size, and 0.06 eV at most), and the larger cells moved 10 by 0.04 eV (10%, and 0.14 eV at most).", "doubts": ["Some of these results are doubtful; see the notes after them."], "host": {"name": "RhAl", "structure": "CsCl type", "space_group": "Pm-3m (221)", "r²SCAN lattice constants, Å": [2.979, 2.979, 2.979], "r²SCAN bulk modulus, GPa": 213, "supercell": "108 sites, at least 12.64 Å from their images", "formation energy, eV per atom": {"r²SCAN": -1.16, "PBEsol": -1.09, "RPBE": -1.06, "optB86b-vdW": -1.07}, "r²SCAN mean Bader charges, e": {"Rh": -2.15, "Al": 2.15}, "r²SCAN chemical potentials, in eV from the pure elements'": {"Rh-rich (where Al vacancies cost nothing)": {"Rh": -0.2, "Al": -2.13}, "Al-rich (where Rh vacancies cost nothing)": {"Rh": -1.98, "Al": -0.34}}}, "values": {"migration barrier, eV": {"r²SCAN": 3.57, "PBEsol": 3.51, "RPBE": 3.17, "optB86b-vdW": 3.33}, "vacancy's formation energy, eV": {"against pure Rh": {"r²SCAN": 1.98, "PBEsol": 1.94, "RPBE": 1.82, "optB86b-vdW": 1.85}, "Rh-rich (where Al vacancies cost nothing)": {"r²SCAN": 1.78, "PBEsol": 1.94, "RPBE": 1.59, "optB86b-vdW": 1.73}, "Al-rich (where Rh vacancies cost nothing)": {"r²SCAN": 0.0, "PBEsol": 0.0, "RPBE": 0.0, "optB86b-vdW": 0.0}}, "activation energy with equilibrium vacancies, eV": {"Rh-rich (where Al vacancies cost nothing)": {"r²SCAN": 5.29, "PBEsol": 5.39, "RPBE": 4.7, "optB86b-vdW": 5.0}, "Al-rich (where Rh vacancies cost nothing)": {"r²SCAN": 3.57, "PBEsol": 3.51, "RPBE": 3.17, "optB86b-vdW": 3.33}}, "binding energy of the lowest pair, eV": {"r²SCAN": 0.07, "PBEsol": 0.06, "RPBE": 0.06, "optB86b-vdW": 0.06}, "activation energy at a fixed concentration of vacancies, eV": {"r²SCAN": 3.51, "PBEsol": 3.45, "RPBE": 3.12, "optB86b-vdW": 3.27}, "r²SCAN binding energy of a pair 5.16 Å apart, eV": -0.04, "the path's highest hop that moves the guest": {"in which": "the guest moves 2.33 Å and an atom of Al moves 2.22 Å", "its top over the lowest pair, eV": {"r²SCAN": 1.92, "PBEsol": 1.88, "RPBE": 1.72, "optB86b-vdW": 1.8}}, "directions": "That barrier is for travel in all three dimensions.", "agreement": "r²SCAN, PBEsol, RPBE and optB86b-vdW put the migration barrier from 3.17 to 3.57 eV, a spread of 11% of r²SCAN's value."}, "rates": {"about": "Each is log₁₀ of a rate in s⁻¹, as ν exp(−E/kT) with that functional's energy. ν is 4.2 THz, the frequency in a sine-shaped well of the limiting hop's r²SCAN height, length and mass. That leaves out the entropy and the number of equivalent hops, which can add two or more decades, and an error of 0.1 eV is 0.75 decades at 400 °C.", "one pair's passages over the highest saddle": {"100 °C": {"r²SCAN": -35.6, "PBEsol": -34.8, "RPBE": -30.2, "optB86b-vdW": -32.4}, "400 °C": {"r²SCAN": -14.1, "PBEsol": -13.7, "RPBE": -11.1, "optB86b-vdW": -12.3}, "800 °C": {"r²SCAN": -4.2, "PBEsol": -3.9, "RPBE": -2.3, "optB86b-vdW": -3.0}}}, "the lowest form, in r²SCAN": {"form": "The guest is on a site of Rh, 0.05 Å from its centre. Empty site: Rh (4.2 Å from the guest).", "guest's nearest atoms' distances, Å": {"Al": [2.57, 2.57, 2.57, 2.57, 2.57, 2.58, 2.61, 2.61], "Rh": [2.95, 2.95, 2.97, 2.97, 3.01, 3.01]}, "guest's Bader charge, e": 0.83, "guest's Bader volume, Å³": 2.9, "guest's moment, μB": 0.0, "relaxation volume, Å³": -3.7, "atoms around the guest (x y z from it, Å)": "Al 1.45 -1.49 -1.52; Al 1.45 1.49 -1.52; Al -1.52 1.49 1.45; Al -1.52 -1.49 1.45; Al 1.52 -1.41 1.52; Al 1.52 1.41 1.52; Al -1.52 -1.48 -1.52; Al -1.52 1.48 -1.52; Rh -0.08 0.00 2.95; Rh 2.95 0.00 -0.07; Rh -0.03 -2.97 -0.03; Rh -0.03 2.97 -0.03; Rh -0.03 0.00 -3.01; Rh -3.01 0.00 -0.04"}, "the highest saddle, in r²SCAN": {"on a hop in which": "an atom of Rh moves 3.05 Å", "that atom's nearest atoms' distances, Å": {"Al": [2.32, 2.33, 2.33, 2.34]}, "guest's nearest atoms' distances, Å": {"Al": [2.44, 2.5, 2.54, 2.54, 2.57, 2.61, 2.63, 2.63], "Rh": [2.88, 2.93, 2.93, 3.03, 3.04, 3.11]}, "guest's Bader charge, e": 0.82, "guest's Bader volume, Å³": 2.9, "guest's moment, μB": 0.0, "relaxation volume, Å³": 2.2, "atoms around the guest (x y z from it, Å)": "Al 1.35 -1.53 1.35; Al -1.45 1.43 -1.45; Al 1.55 1.40 -1.44; Al -1.44 1.40 1.55; Al -1.44 -1.58 -1.44; Al 1.60 1.32 1.59; Al -1.46 -1.57 1.52; Al 1.52 -1.57 -1.45; Rh 0.05 2.88 0.05; Rh 0.05 -0.08 -2.93; Rh -2.93 -0.08 0.05; Rh 0.04 -0.10 3.03; Rh 3.04 -0.10 0.04; Rh 0.03 -3.11 0.03"}, "path": {"about": "Energies here are r²SCAN's with the quicker settings, over form A, which is the lowest with the final ones. These hops can be repeated without end, and each round advances the guest by 2.11 Å along [1 -1 0] on average.", "forms": {"A": {"energy, eV": 0.0, "form": "The guest is on a site of Rh, 0.05 Å from its centre. Empty site: Rh (4.2 Å from the guest)."}, "B": {"energy, eV": 0.09, "form": "The guest is on a site of Rh, 0.05 Å from its centre. Empty site: Rh (5.1 Å from the guest)."}, "C": {"energy, eV": 1.54, "form": "The guest is on a site of Al, 0.23 Å from its centre. Empty or shared site: Rh (2.4 Å from the guest). An atom of Al (2.5 Å from the guest) stands on a site of Rh."}}, "hops": [{"from": "A", "to": "B", "in which": "an atom of Rh moves 3.05 Å", "top, eV": 3.47}, {"from": "B", "to": "A", "in which": "an atom of Rh moves 3.05 Å", "top, eV": 3.47}, {"from": "A", "to": "C", "in which": "the guest moves 2.33 Å and an atom of Al moves 2.22 Å", "top, eV": 1.9}, {"from": "C", "to": "C", "in which": "an atom of Al moves 2.28 Å and an atom of Al moves 2.28 Å", "top, eV": 2.5}, {"from": "C", "to": "A", "in which": "the guest moves 2.33 Å and an atom of Al moves 2.22 Å", "top, eV": 1.9}]}, "notes_on_the_results": {"doubts": ["A host atom's hop limits the path, and atoms can take wrong sites well under its top. Cycles with two host atoms on wrong sites weren't tried, so the barrier is an upper bound."]}, "run_times": ["r²SCAN relaxation of the perfect supercell, in our DFT code (108 atoms): 87 s on 16 vCPUs (AMD EPYC).", "r²SCAN single points at the full cutoff, on the fine mesh with a search for lower electronic states, and on the coarse mesh, in our DFT code, 8 runs (107 to 108 atoms): 41 to 48 s each on one H100.", "single points in PBEsol, RPBE, optB86b-vdW, in our DFT code, 4 runs (107 to 108 atoms): 11 to 23 s each on one H100.", "relaxations of a reference crystal or molecule in each functional, in our DFT code, 8 runs (1 to 2 atoms): 5 to 16 s each on 8 vCPUs (AMD EPYC, Intel Xeon).", "a search for forms and paths with the learned potential PET-OMat-S 1.0, which only proposes structures (107 atoms): 458 s on 8 vCPUs (AMD EPYC).", "a stretch of the search for the lowest path, which is many r²SCAN relaxations and elastic bands, in our DFT code (107 atoms): 57 s on one H100.", "a search for single sites' forms with the learned potential PET-OMat-S 1.0, which only proposes structures, 2 runs (107 to 108 atoms): 32 to 233 s each on 4 vCPUs (AMD EPYC, Intel Xeon).", "r²SCAN relaxations of one site, in our DFT code, 2 runs (107 to 108 atoms): 32 to 45 s each on 8 vCPUs (AMD EPYC, AMD EPYC 9755)."]}